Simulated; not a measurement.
{"formula": "RbNa2BO3", "space_group": "Pmmn", "property": "point defect", "of": {"defect": "interstitial O"}, "method": {"name": "r²SCAN supercell at one k-point, searched from several starting structures in PBEsol, corrected for its size, and set against HSE06's band edges", "program": "VASP 6.6.1, with our DFT code for the band edges and the permittivity, and pydefect 0.10.1 for the correction"}, "notes": ["Charges from 0 to −2 were calculated, in a supercell of 56 atoms whose images lie 10.0 Å apart. There, at one mean-value k-point, away from Γ, VASP relaxed nine defect structures with PBEsol, and then, with r²SCAN, the best at each charge that the defect held. A relaxation stops, often at its first step in the second functional, once it is predicted to gain under 4 meV more in the first or 8 meV in the second, and that gain is counted. One that runs out of steps may have up to 50 meV left. The size correction (after Kumagai and Oba) uses a static permittivity of 6.0 to 7.1 by axis.", "The remaining notes are on the crystal's structure and ground state.", "The gap in r²SCAN is typically 20 to 30% too narrow, by our tests."], "caution": "Some of these results are doubtful; see the notes after them.", "structure": {"origin_choice": 2, "cell": {"a": 5.668, "b": 6.084, "c": 5.526}, "sites": [["Rb", "2a", 0.25, 0.25, 0.1104], ["Na", "4e", 0.25, 0.5187, 0.6343], ["B", "2b", 0.25, 0.75, 0.2133], ["O", "2b", 0.25, 0.75, 0.9639], ["O", "4f", 0.5398, 0.25, 0.655]], "relaxed_in": "r²SCAN", "starting_structure": "a measured one from the Crystallography Open Database"}, "values": {"host_band_gap_eV": 4.85, "stable_charges": [0, -1, -2], "further_charges_may_be_stable": true, "transition_levels": [{"charges": "0/-1", "above_valence_band_eV": 2.3, "below_conduction_band_eV": 2.55}, {"charges": "-1/-2", "above_valence_band_eV": 3.33, "below_conduction_band_eV": 1.52}], "formation_energy_with_fermi_level_at_valence_band_top_eV": {"0": 2.32, "-1": 4.62, "-2": 7.95}, "formation_energy_with_fermi_level_in_mid_gap_eV": 2.2, "growth_for_these_energies": {"favours_the_defect": "most", "chemical_potentials_from_elements_at_0_K_eV": {"O": -1.1}, "in_equilibrium_with": ["O₂ gas at 1000 K and 1 bar"]}, "opposite_growth": {"chemical_potentials_from_elements_at_0_K_eV": {"O": -4.94}, "in_equilibrium_with": ["elemental Rb", "solid Na₃BO₃ from the Materials Project", "solid NaB₃ (structure by analogy)"], "adds_to_formation_energy_eV": 3.84}, "unpaired_electrons": {"0": 0, "-1": 1, "-2": 0}}, "ground_state": {"method": "r²SCAN", "program": "our DFT code", "energy_above_hull_meV_per_atom": 0, "magnetic_order": "none"}, "notes_on_the_results": {"notes": ["Aligned by the mean electrostatic potential, HSE06's valence-band top lies 0.83 eV below r²SCAN's, and its conduction-band bottom 0.16 eV above r²SCAN's, whose gap is 3.86 eV with the supercell's settings. Unless it is said below, a deep level stays put while those edges move, so its depth changes by that edge's shift.", "At a charge of −2, it has 1 B at 1.44 Å, and one Rb atom has moved 0.7 Å away from it. At a charge of −1, with one unpaired electron and 89% of the atoms' spin on two O, it has 1 B at 1.50 Å and 2 Na at 2.14 to 2.21 Å, and one O atom has moved 1.0 Å away from it. At a charge of 0, it has 1 B at 1.41 Å and 1 O at 1.46 Å.", "From its element at 0 K, whatever else that would form, it costs 1.10 eV less.", "At a charge of 0 the defect can capture an electron from the conduction-band bottom, which frees 2.55 eV. Its luminescence isn't settled, since with the atoms held the charge of −1 didn't stay on the defect, so these numbers are only for information. The atoms then rearrange, by 23.9 amu^½ Å in mass-weighted distance, and give 3.57 eV to phonons, which is more than that, so it gives off no light. Of that relaxation, 0.23 eV is the correction for the cell's size, mostly for the ions' polarisation beyond it. The motion and its forces are only those within the cell. An atom moves by 1.5 Å or more, so that distance is too long if a like site lies nearer. By the forces that set off that motion, the phonons' mean energy is 3 meV, and so the Huang–Rhys factor is 1259. The two states' parabolas cross 0.07 eV up, which is the classical barrier to capture without light. Any error in HSE06's gap passes into these energies.", "No run was made at a positive charge, since the search stops where PBEsol shows no level of the defect's own for more holes, so such a state isn't ruled out.", "O₂ is taken as no richer than at 1000 K and 1 bar, and all else is at 0 K. With the Fermi level less than 0.88 eV below the conduction-band bottom its energy is below zero, so it would form until it had pushed the Fermi level back.", "Each charge's spin was chosen at a k-point that splits degenerate levels, and in PBEsol unless another came close there, so a higher one may be the true one. Only its likeliest places were calculated, so a lower one may have been missed. Only the nearest neighbours are listed, so longer bonds may be left out. HSE06 often makes so wide a gap too narrow, by a few tenths of an eV or, in the widest, by over 2 eV, so levels may lie further from one edge or both than is given, and one just inside the true gap may be missed. The edges' error also passes into the formation energies of charged states, and of those with a shallow or localised carrier."], "on_the_method": {"known_error": "This sort of defect wasn't checked systematically, but donors' levels deeper than 0.1 eV were 0.4 eV from measured ones on average, and anion vacancies' 0.6 eV; formation energies were 0.5 eV off for Schottky and Frenkel pairs, nearly all in halides, and a like calculation of neutral oxygen vacancies was 0.8 eV off."}}, "run_times": {"this_property": ["Our DFT code, r²SCAN single point (14 atoms, 54 k-points): 8 s on 4 vCPUs (AMD EPYC).", "Our DFT code, HSE06 single point (14 atoms, 36 k-points): 22 s on 16 vCPUs (AMD EPYC).", "Our DFT code, r²SCAN single point with band energies (14 atoms, 108 k-points, bands at 4 k-points): 9 s on 4 vCPUs (AMD EPYC).", "Our DFT code, r²SCAN DFPT Γ-point phonons, permittivity and Born charges with their ground state (14 atoms, 54 k-points, further k-points of its own for the field's response): 25 s on 16 vCPUs (AMD EPYC).", "pydefect, finite-size charge corrections, 8 runs: 2 to 3 s each on 4 vCPUs (AMD EPYC), summing to 20 s.", "Its runs, timed or not, include those on the perfect crystal, and any on an element, but not those behind its hull of competing phases."]}}